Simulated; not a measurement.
{"formula": "CaNH", "space_group": "Pnma", "property": "refractive index and optical absorption", "method": {"name": "r²SCAN by independent particles, moved to HSE06's gap, without excitons, local fields, phonons or spin–orbit coupling", "program": "dft", "known_error": "In our tests on 54 crystals with direct gaps over 1.2 eV, it missed the refractive index measured below the gap by 3% on average, while Abbe numbers were about a quarter too high, and absorption near the edge was often only half the measured."}, "notes": ["The onsets share the error of HSE06's gap. In our tests on 150 semiconductors to which it gave 1 to 4 eV, HSE06 missed the measured gap by 0.3 eV on average, and was up to about 1 eV too narrow in ionic ones.", "The remaining notes are on the crystal's structure and ground state.", "The gap in r²SCAN is typically 20 to 30% too narrow, by our tests."], "structure": {"cell": {"a": 5.058, "b": 4.823, "c": 6.039}, "sites": [["Ca", "4c", 0.2474, 0.25, 0.0661], ["N", "4c", 0.2488, 0.25, 0.4462], ["H", "4c", 0.2333, 0.25, 0.617]], "relaxed_in": "r²SCAN", "starting_structure": "a calculated one from the Alexandria database"}, "values": {"refractive_index_at_long_wavelengths": 1.96, "electronic_permittivity": 3.85, "refractive_index_at_589_nm": 2.03, "refractive_index_at_589_nm_by_polarisation": {"along a": 2.01, "along b": 2.05, "along c": 2.04}, "birefringence_at_long_wavelengths": 0.044, "birefringence_at_589_nm": 0.036, "abbe_number": null, "onset_of_direct_absorption_at_1_per_μm_eV": 2.88, "onset_above_band_gap_eV": 0.21, "onset_of_direct_absorption_at_10_per_μm_eV": 4.46, "direct_absorption_at_589_nm_per_μm": 0, "efficiency_of_an_ideal_solar_cell_0.5_μm_thick_by_direct_absorption_percent": 6.0}, "ground_state": {"method": "r²SCAN", "program": "dft", "energy_above_hull_meV_per_atom": 0, "magnetic_order": "none"}, "notes_on_the_results": {"notes": ["Every transition is moved up by 0.72 eV, which makes the least direct gap 2.67 eV, as in HSE06. That is also its band gap.", "The transition across r²SCAN's least direct gap, at Γ, is weak: its Kane energy 2|p|²/m is 0.91 eV, as a mean over polarisations (2.7 along a, 0.00 along b and 0.00 along c). The first transition at that point whose mean Kane energy is 1 eV or more lies 0.84 eV higher.", "Some polarisation reaches 1 per μm at 2.70 eV, and at 4.25 eV all of them do, a spread of 1.55 eV. By axis, it is first reached at 2.70 eV along a, 3.50 eV along b and 4.25 eV along c.", "Up to 10 eV, the mean ε₂, smoothed by 0.1 eV, has peaks of 3.5 at 6.1 eV and 5.2 at 9.1 eV.", "The mean index rises by 0.0636 from 656 to 486 nm, for an Abbe number of 16.2, which doesn't count, since the crystal absorbs at or near those wavelengths.", "Sunlight (AM1.5G) offers 4.3 mA/cm² above the band gap of 2.67 eV, of which a film 500 nm thick on a mirror, with no reflection at its front, absorbs 2.7. With only the radiative loss of a perfect absorber with that gap, a film's efficiency would be 6.0%."]}, "run_times": {"this_property": ["HSE06 single point (12 atoms, 64 k-points): 9 s on 16 vCPUs (Intel Xeon).", "r²SCAN single point with independent-particle optics (12 atoms, 120 k-points, 60-point k-mesh for the optics, 86 bands, k·p interpolation between the k-points): 52 s on 4 vCPUs (Intel Xeon).", "r²SCAN single point with independent-particle optics (12 atoms, 120 k-points, 1 k-point for the optics, 38 empty bands): 10 s on 4 vCPUs (Intel Xeon).", "Together these used 6.5 vCPU-minutes."]}}